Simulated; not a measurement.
{"formula": "SrHfO3", "space_group": "Pnma", "property": "relaxed structure and ground state", "method": {"name": "AM05", "program": "VASP 6.6.1", "in_general": "The crystal is relaxed with density functional theory in VASP, a plane-wave PAW code, using AM05, a GGA functional, with spin. DFT starts from a learned potential's guess (PET-MAD or PET-OMat) where that lies near the starting structure, and from the starting structure too where the guess goes far. A few collinear magnetic orders are tried wherever a moment survives, and the relaxation keeps the starting symmetry unless such an order lowers it. All this is at 0 K, for perfectly ordered crystals, without zero-point energy, spin–orbit coupling, a Hubbard U or long-range dispersion forces. VASP gives the energies, forces and stresses, and our own optimiser moves the atoms and the cell, with the stress corrected for the finite cutoff."}, "values": {"volume_Å3_per_atom": 13.55, "density_g_per_cm3": 7.7, "band_gap_eV": 4.19, "least_direct_gap_eV": 4.19, "magnetic_order": "none"}, "structure": {"cell": {"a": 5.789, "b": 8.142, "c": 5.748}, "sites": [["Sr", "4c", 0.0288, 0.25, 0.4936], ["Hf", "4a", 0, 0, 0], ["O", "4c", 0.4831, 0.25, 0.572], ["O", "8d", 0.2166, 0.5379, 0.7164]], "relaxed_in": "AM05", "starting_structure": "a calculated one from the Materials Project", "before_relaxation": {"space_group": "Pnma", "cell": {"a": 5.777, "b": 8.141, "c": 5.761}, "sites": [["Sr", "4c", 0.0244, 0.25, 0.4948], ["Hf", "4a", 0, 0, 0], ["O", "4c", 0.4866, 0.25, 0.5663], ["O", "8d", 0.2193, 0.5348, 0.7193]]}}, "notes_on_the_results": {"notes": ["Relaxed SrHfO₃: space group Pnma, 20 atoms in the primitive cell, 13.55 Å³ per atom, 7.70 g/cm³", "Neighbours: Sr has 10 O at 2.51 to 3.26 Å [2 more O at 3.40 Å]. Hf has 6 O at 2.08 Å [HfO₆ octahedron]. O1 has 2 Hf at 2.08 Å (156° apart) and 4 Sr (2 at 2.51 to 2.67 and 2 at 3.19 to 3.26 Å). O2 has 2 Hf at 2.08 Å (157° apart) and 3 Sr (1 at 2.54, 1 at 2.77 and 1 at 2.88 Å). The shortest Sr–Hf distance is 3.40 Å.", "Elemental O couldn't be calculated in AM05, so there is no formation energy.", "Magnetism: no moments survive from a start with parallel spins.", "Band gap (AM05): 4.19 eV, direct, at Γ."]}, "run_times": {"this_calculation": ["VASP, AM05 single point, 2 runs (20 atoms): 72 s (24 k-points, spin-polarised, light settings) and 80 s (72 k-points) on 32 vCPUs.", "The learned potential PET-OMat, finite-difference Hessian to precondition DFT's relaxation (20 atoms): 8 s on 4 vCPUs (Intel Xeon).", "VASP, AM05 relaxation (20 atoms, 24 k-points, 3 steps): 2.0 min on 32 vCPUs (Intel Xeon).", "VASP, AM05 single point with band energies (20 atoms, 36 k-points, bands at 83 k-points): 2.3 min on 32 vCPUs (AMD EPYC).", "Together these used 3.7 vCPU-hours."]}}